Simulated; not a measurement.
{"formula": "BaSr5Ca6", "space_group": "Immm", "property": "magnetic moments under pressure", "method": {"name": "r²SCAN, from cells of slightly less and more volume with the shape and atoms relaxed, at 0 K", "program": "dft", "known_error": "In our tests of r²SCAN on three strongly magnetic metals, the net moment's fall with pressure was within 12% of the measured one in two of them, but three times too small in YFe₂, and in 29 crystals whose d ln m/d ln V was 1 or more, another meta-GGA found no magnetic order in half, and typically differed by a factor of two in the rest."}, "caution": "Some of these results are doubtful; see the notes after them.", "structure": {"cell": {"a": 5.877, "b": 11.647, "c": 17.67}, "sites": [["Ba", "2a", 0, 0, 0], ["Sr", "2d", 0.5, 0, 0.5], ["Sr", "4i", 0, 0, 0.3326], ["Sr", "4j", 0.5, 0, 0.1677], ["Ca", "4h", 0, 0.2453, 0.5], ["Ca", "8l", 0, 0.2524, 0.1678]], "relaxed_in": "r²SCAN", "starting_structure": "a calculated one from the Alexandria database"}, "values": {"log_moment_slope_with_log_volume": 2.58, "hydrostatic_bulk_modulus_GPa": 13.8}, "ground_state": {"method": "r²SCAN", "program": "dft", "energy_above_hull_meV_per_atom": 33, "magnetic_order": "ferromagnetic", "kind_of_order_is_decided_in_this_method": false}, "notes_on_the_results": {"notes": ["With 2% less and more volume (steps of 0.02 in ln V), and the shape and atoms relaxed, in the same magnetic order, the pressure changes by +0.29 and −0.27 GPa, which is a bulk modulus of 13.8 GPa. Each 1% of volume changes a by 0.36%, b by 0.26% and c by 0.37%.", "The integral of the spin density's size, which is 0.14 μB per atom, changes by −4.79% when squeezed and by +5.54% when stretched, so d ln m/d ln V is 2.58. The net moment changes by −0.058 and +0.066 μB per formula unit.", "Its elastic constants didn't settle whether the structure is mechanically stable, and these results are for it with its symmetry kept.", "The remaining notes are on the crystal's structure and ground state.", "The magnetic order is undecided, since the lowest states are too close to rank with confidence. DFT often gives a metal weak moments that the real one lacks, so this one's may not be real."]}, "run_times": {"this_property": ["r²SCAN relaxation in a fixed cell, 6 runs (12 atoms, 144 k-points, spin-polarised): from 45 s to 1.8 min (both of those: 2 steps) on 16 vCPUs, summing to 6.8 min."]}}